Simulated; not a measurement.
{"property": "XPS core-level shifts at a defect", "host": "silicon", "formula": "Si", "space_group": "Fd-3m", "defect": "Au on a site of Si next to S on a site of Si", "symbol": "Au_Si–S_Si(-1)", "charge": -1, "series": ["Core-level shifts of Au in silicon", "Core-level shifts of S in silicon", "Core-level shifts of the host's atoms around a guest on a site of Si next to S on a site of Si in silicon"], "method": "Every value is calculated by DFT, and not measured, in the plane-wave PAW program VASP 6.6.1. The cell has 216 sites, on a lattice from r²SCAN in our DFT code, with one mean-value k-point, a cutoff of 320 eV and the PAW files Au, S_GW and Si_GW. The start is the lowest state of this charge in an earlier search of many sites, shapes and spins, in r²SCAN and HSE06. Its relaxation is in the meta-GGA r²SCAN, as a closed shell. That state's bonds, charges and core levels are used to choose at most three atoms, within 5.5 Å of the defect. On that structure, r²SCAN, the screened hybrid HSE06 and the GGA PBEsol give each one's binding energy as the difference of two total energies (ΔSCF), without and with a whole core hole. Its electron leaves the cell, the valence electrons relax, and the atoms and the other core electrons are held. The hole has no spin, and there is no spin–orbit coupling. Such an energy holds a constant of the PAW file, so only its shift is given, from a reference in the same supercell. Our own code aligns each cell with the perfect one by its far atoms' core levels, and takes out the potential of a charged defect's images, as Kumagai and Oba's point charges (Phys. Rev. B 89, 195205) in the crystal's calculated static permittivity. The warm-ups start from neutral atoms' density, which in a charged cell draws a harmless warning from VASP's mixer (BRMIX).", "definitions": "A positive shift is to a higher binding energy. It's that between two peaks of one sample, with one Fermi level, in the limit of few defects. A defect that moves the Fermi level also moves all the peaks together, which isn't counted. A charged defect's own potential is counted, with no screening by free carriers or by a nearby defect of the other sign. The initial-state part is from the Kohn–Sham core level in the ground state, and the screening part is the rest, which is negative where the electrons screen the hole better than at the reference. The final state is the one that an SCF with a closed shell reached, and there are no satellites, widths or intensities. Few atoms lie beside a dilute defect, so a shift doesn't show that its peak could be seen. A small v is a vacancy.", "lab_check": "This method missed its lab check, whose mark was a mean miss of 25%. On 36 shifts of a host's atom with one or two known bonds changed, r²SCAN's mean miss was 0.63 eV, or 56% of the measured shifts' mean size (59% in HSE06 and 52% in PBEsol). Of the 34 that were measured at 0.3 eV or more, it gave 33 the right sign and 1 almost no shift, but it gave the smaller shift of Si–H in silicon the wrong sign. All are lines of O, C, Si, Ge or As, so no metal's line was checked, and none was measured at a lone defect in a bulk crystal. They are of the same bond at a surface, at an interface or in a film, where its strain, screening and charge differ. Our shift was too large in 13 of the 14 where our defect was charged (mostly O–H), and too small in 15 of the 22 where it was neutral. On 6 shifts between two forms of a guest, mostly in heavily doped or implanted samples, r²SCAN's mean miss was 2.55 eV (89%), with every sign right. Most of that miss is from two shifts in SiO₂ between forms of opposite charge, which it made about 2.5 times too large.", "known_error": "In our tests in r²SCAN, a cell about twice as large moved 35 shifts at 16 charged defects by a mean 0.02 eV (1.5% of their mean size) and at most 0.08, and 12 shifts at 6 neutral ones by a mean 0.04 eV (6%) and at most 0.15, at a deep defect in silicon. A cutoff of 600 eV with harder PAW files for the light elements moved 20 shifts by a mean 0.01 eV (0.7%). Like atoms' core levels in the perfect cells differ by up to 0.04 eV, and mostly by under 0.01, so a shift of under 0.1 eV means little. Searching 61 defects again, with three times the random moves, found a lower state at 7 of their 183 stable charges (4%).", "notes": ["Of the reference Au_Si(-1): In the search for starts, another spin was too close to this closed shell to tell which is lower.", "With one k-point, atoms that should be alike beside a deep defect in silicon can differ in their places and shifts, and the most shifted of them is the one given. ", "Au's PAW file holds its 5s and 5p shells frozen. It wasn't tested, but in our tests on gas molecules such files made W's and Pt's 4f shifts 31 and 4% larger than all-electron ΔSCF's in PySCF.", "In our tests on a few gas molecules, the frozen core of this PAW file for S made S 2p shifts about 6% larger than all-electron ΔSCF's in PySCF.", "In our tests on a few gas molecules, the frozen core of this PAW file for Si made Si 2p shifts about 10% larger than all-electron ΔSCF's in PySCF with bonds to F or Cl, and about 20% with bonds to O."], "lines": [{"line": "Au 4f", "atom": "Au1", "which": "the defect's own Au", "neighbours_in_r²SCAN": "3 Si at 2.34 Å and 1 S at 2.73 Å", "against": "the line of Au_Si(-1) in the same crystal", "note": "With the hole in the reference the far atoms feel only part of the charge that they do of a hole in the perfect crystal (66% in r²SCAN and 55% in PBEsol). So some charge may have fallen towards that hole, or another final state may lie close by, and this shift is less sure.", "shift_eV": {"r²SCAN": -0.94, "HSE06": -1.06, "PBEsol": -0.78}, "agreement_between_methods": "The three methods agree on the sign. They span 0.28 eV, or 30% of their mean size.", "parts_in_r²SCAN_eV": {"initial_state": -1.09, "screening": 0.15}, "alignment_and_images_included_in_r²SCAN_eV": 0.01, "reference_sites_in_r²SCAN": [{"neighbours": "4 Si at 2.38 to 2.39 Å"}]}, {"line": "S 2p", "atom": "S2", "which": "the defect's own S", "neighbours_in_r²SCAN": "3 Si at 2.30 to 2.31 Å and 1 Au at 2.73 Å", "against": "the line of S_Si(0) in the same crystal", "note": "With the hole the lowest empty level lies only 0.02 eV in r²SCAN above the highest filled one, at this k-point. So some charge may have fallen towards that hole, or another final state may lie close by, and this shift is less sure. With the hole in the reference the far atoms feel only part of the charge that they do of a hole in the perfect crystal (66% in r²SCAN and 72% in HSE06). So some charge may have fallen towards that hole, or another final state may lie close by, and this shift is less sure.", "shift_eV": {"r²SCAN": 0.14, "HSE06": 0.19}, "no_value": {"PBEsol": "With the core hole, a level was partly filled."}, "agreement_between_methods": "The two methods agree on the sign. They span 0.05 eV, or 30% of their mean size.", "parts_in_r²SCAN_eV": {"initial_state": -0.17, "screening": 0.31}, "alignment_and_images_included_in_r²SCAN_eV": -0.21, "reference_sites_in_r²SCAN": [{"neighbours": "4 Si at 2.39 to 2.49 Å"}]}, {"line": "Si 2p", "atom": "Si7", "which": "the Si whose bonds the defect changes most, or one of several such, which is on or near a site of its own, 2.3 Å from the nearest part of the defect", "neighbours_in_r²SCAN": "3 Si at 2.32 to 2.34 Å and 1 Au at 2.34 Å", "against": "the line of Si in the perfect crystal", "shift_eV": {"r²SCAN": -1.04, "HSE06": -1.09, "PBEsol": -0.94}, "agreement_between_methods": "The three methods agree on the sign. They span 0.15 eV, or 15% of their mean size.", "parts_in_r²SCAN_eV": {"initial_state": -1.0, "screening": -0.04}, "alignment_and_images_included_in_r²SCAN_eV": -0.19, "reference_sites_in_r²SCAN": [{"neighbours": "4 Si at 2.36 Å"}]}], "structure_in_r²SCAN": {"shape": "One Au lies on a 4-fold site of Si, with 3 Si at 2.34 Å and 1 S at 2.73 Å. One S lies on a 4-fold site of Si, with 3 Si at 2.30 to 2.31 Å and 1 Au at 2.73 Å. Those two atoms are 2.73 Å apart.", "largest_force_eV_per_Å": 0.03, "triplet_above_the_closed_shell_at_this_structure_and_k_point_eV": 0.3, "nearest_and_most_shifted_atoms": {"columns": "atom, x, y and z (Å from the defect's middle), and initial-state shift (eV; Au 4f, S 2p and Si 2p) from its own site in the perfect crystal, or for one of the defect's own atoms from its reference", "rows": ["Au1 -0.789 0.788 0.789 -1.09", "S2 0.789 -0.787 -0.788 -0.17", "Si3 2.047 0.677 -2.047 +0.76", "Si4 -0.679 -2.049 -2.044 +0.79", "Si5 2.045 -2.049 0.680 +0.79", "Si6 -2.070 -0.696 2.071 -0.95", "Si7 -2.077 2.065 -0.697 -1.00", "Si8 0.696 2.064 2.078 -1.00", "Si9 3.401 -0.680 -3.401 -0.06", "Si10 0.679 -3.402 -3.399 -0.05", "Si11 3.400 -3.402 -0.679 -0.05", "Si12 -3.416 0.667 3.417 -0.48", "Si13 -3.419 3.416 0.664 -0.48", "Si14 -0.664 3.416 3.420 -0.48", "Si15 3.346 2.053 -0.610 -0.06", "Si16 0.611 2.053 -3.345 -0.06"]}, "references": {"Au_Si(-1)": "One Au lies on a 4-fold site of Si, with 4 Si at 2.38 to 2.39 Å.", "S_Si(0)": "One S lies on a 4-fold site of Si, with 4 Si at 2.39 to 2.49 Å."}, "primitive_cell_Å": ["0.0000 2.7221 -2.7221", "-2.7221 -2.7221 0.0000", "0.0000 2.7221 2.7221"], "supercell_matrix": [[-3, -6, -3], [-3, 0, 3], [-3, 0, -3]], "nearest_image_Å": 16.3}, "run_times": ["r²SCAN relaxation in VASP, with core levels and a triplet's single point, 3 runs (216 atoms): 613 to 1,338 s each on 16 vCPUs (AMD EPYC, Intel Xeon).", "r²SCAN relaxation of the perfect cell in VASP, with core levels and Bader charges (216 atoms): 466 s on 16 vCPUs (AMD EPYC).", "r²SCAN single point in VASP, and its Bader charges in critic2 (216 atoms): 447 s on 16 vCPUs (Intel Xeon).", "r²SCAN single points without a core hole and with each, in VASP, from a semilocal warm-up, 4 runs (216 atoms): 488 to 2,254 s each on 16 vCPUs (AMD EPYC, Intel Xeon).", "HSE06 single point without a core hole, in VASP, from a semilocal warm-up, 4 runs (216 atoms): 1,220 to 1,409 s each on 16 vCPUs (AMD EPYC).", "HSE06 single point with a core hole, in VASP, from a semilocal warm-up, 6 runs (216 atoms): 796 to 1,672 s each on 16 vCPUs (AMD EPYC).", "PBEsol single points without a core hole and with each, in VASP, from a semilocal warm-up, 4 runs (216 atoms): 215 to 873 s each on 16 vCPUs (AMD EPYC, Intel Xeon).", "PBEsol single point without a core hole, in VASP, from a semilocal warm-up (216 atoms): 156 s on 16 vCPUs (AMD EPYC)."]}